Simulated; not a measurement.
{"formula": "Ca3AgIn3", "space_group": "C2/m", "property": "Bader charges", "method": {"name": "r²SCAN, with Bader's analysis of the density", "program": "our DFT code", "known_error": "In our tests on over 100 crystals, our DFT code's and VASP's mean charges of an element differed by 0.01 e in the median, and by about 0.3 e at most, in perchlorates, where our DFT code's match a calculation with all the electrons."}, "notes": ["Sites are numbered by element in the order of the structure's list, and are given only where an element's atoms differ by 0.05 e or more.", "A Bader charge is not an oxidation state: in a salt it's usually smaller, and in an alloy it also counts how the atoms share the space.", "Our own script averages the atoms' charges, and gives any maximum of the density on a bond between two like atoms of a non-metal or metalloid to those atoms.", "Electrons between the atoms, as in an electride, count as an atom's unless the density has a maximum there."], "values": {"mean_charges_e": {"Ca": 1.36, "Ag": -1.02, "In": -1.02}, "charges_of_unlike_sites_e": {"In1": -0.45, "In2": -1.32, "In3": -1.29}, "mean_basin_volumes_Å3": {"Ca": 16.2, "Ag": 30.0, "In": 39.4}}, "structure": {"cell": {"a": 11.814, "b": 4.202, "c": 16.565, "beta": 106.85}, "sites": [["Ca", "4i", 0.0146, 0, 0.3788], ["Ca", "4i", 0.117, 0, 0.9236], ["Ca", "4i", 0.2383, 0, 0.2329], ["Ag", "4i", 0.2824, 0, 0.625], ["In", "4i", 0.3512, 0, 0.4645], ["In", "4i", 0.3934, 0, 0.9234], ["In", "4i", 0.484, 0, 0.7725]], "relaxed_in": "r²SCAN", "starting_structure": "a calculated one from the Alexandria database"}, "ground_state": {"method": "r²SCAN", "program": "our DFT code", "energy_above_hull_meV_per_atom": 43, "magnetic_order": "none"}, "run_times": {"this_property": ["Our DFT code, r²SCAN single point with Bader charges (14 atoms, 225 k-points): 20 s on 16 vCPUs (AMD EPYC)."]}}